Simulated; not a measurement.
{"formula": "Ru3IrO8", "space_group": "Immm", "property": "a calculation that gave no result", "of": {"calculation": "magnetocrystalline anisotropy", "settings": {"functional": "r2SCAN", "self-consistent": false}}, "method": {"name": "magnetocrystalline anisotropy, for the crystal as relaxed in r²SCAN", "program": "dft"}, "notes": ["The remaining notes are on the crystal's structure and ground state.", "Without a U, r²SCAN can turn an insulating oxide or halide with moments into a metal.", "The magnetic orders were compared without spin–orbit coupling, which is strong on Ru, and can change which is lowest.", "r²SCAN can give a metal moments that are too large, or that the real one lacks, and can choose the wrong order."], "structure": {"cell": {"a": 6.259, "b": 6.347, "c": 6.341}, "sites": [["Ru", "2a", 0, 0, 0], ["Ru", "4f", 0.2507, 0.5, 0], ["Ir", "2b", 0, 0.5, 0.5], ["O", "4i", 0, 0, 0.3058], ["O", "4j", 0.5, 0, 0.3061], ["O", "8n", 0.2496, 0.1941, 0]], "relaxed_in": "r²SCAN", "starting_structure": "an ordered model of a disordered alloy, made by putting other elements into a structure from the Materials Project or the Crystallography Open Database and relaxing it with the learned potential PET-OMat"}, "ground_state": {"method": "r²SCAN", "program": "dft", "energy_above_hull_meV_per_atom": 0, "magnetic_order": "ferrimagnetic"}, "notes_on_the_results": {"notes": ["The anisotropy is not settled, since the spins' response to spin–orbit coupling could not be solved."]}, "run_times": {"this_calculation": ["r²SCAN single point with force-theorem magnetic anisotropy, stopped by an error (12 atoms, 7×7×7 k-mesh, spin-polarised): 36 s on 16 vCPUs (AMD EPYC)."]}}